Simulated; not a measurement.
{"formula": "NbSeS", "space_group": "P-6m2", "property": "magnetic ground state among collinear orders", "method": {"name": "r²SCAN+rVV10", "program": "dft", "known_error": "On metals with no moment on V to Ni or in an f shell in our tests, it told rightly whether a magnet has a net moment or is an antiferromagnet in 4 of 7, gave moments to 7 of 18 that have no magnetic order, and made weak magnets' moments several times too large. Its competing phases and elements may have used any of our builds. Put on one zero, their energies agreed within 0.13 meV per atom in nine of ten, but about one magnetic run in fifty ended in another state."}, "notes": ["The moments are spins alone, and a site's is that within a sphere whose radius is about 0.4 of its atom's shortest bond.", "A label such as Nb1 counts that element's sites, in the structure's order.", "r²SCAN+rVV10 can give a metal moments that are too large, or that the real one lacks, and can choose the wrong order."], "caution": "Some of these results are doubtful; see the notes after them.", "structure": {"cell": {"a": 3.408, "c": 12.448}, "sites": [["Nb", "1a", 0, 0, 0], ["Nb", "1b", 0, 0, 0.5], ["Se", "2h", "1/3", "2/3", 0.1356], ["S", "2i", "2/3", "1/3", 0.3766]], "relaxed_in": "r²SCAN+rVV10", "starting_structure": "a calculated one from the Open Quantum Materials Database"}, "values": {"magnetic_order": "ferromagnetic", "kind_of_order_is_decided_in_this_method": false, "net_moment_μB_per_formula_unit": 0.8, "magnetisation_T": 0.15, "site_moments_μB": {"Nb1": 0.52, "Nb2": 0.39}, "spin_polarisation_at_fermi_level_percent": -57, "list_of_orders": [{"order": "parallel spins", "energy_meV_per_magnetic_atom": 0}, {"order": "spins opposed in none of the Nb1–Nb1 pairs at 3.41 Å, none at 5.90 Å and all of the Nb1–Nb2 pairs at 6.23 Å", "energy_meV_per_magnetic_atom": 0.9}, {"order": "spins opposed in none of the Nb1–Nb1 pairs at 3.41 Å, none at 5.90 Å and half of the Nb1–Nb2 pairs at 6.23 Å", "energy_meV_per_magnetic_atom": 1.5}]}, "ground_state": {"method": "r²SCAN+rVV10", "program": "dft", "energy_above_hull_meV_per_atom": 19}, "notes_on_the_results": {"notes": ["By their coarse meshes of k-points, the list's energies can be several meV off.", "The polarisation is averaged over about 0.1 eV, and is negative since it favours the minority spin.", "Another structure of this formula, one from the Materials Project in space group P-3m1, lies 7 meV per atom below the crystal.", "The magnetic order is undecided, since the lowest states are too close to rank with confidence. One of them has opposed spins and no net moment, and the values are for another.", "This is the lowest state found from ten collinear starts. The list's distances and energies, per Nb, are from rougher runs with fewer k-points, on the structure relaxed from parallel spins. With the two compared states relaxed and with the full k-points, the best other state (spins opposed in 1/3 of the Nb1–Nb1 pairs at 3.41 Å, 2/3 at 5.90 Å and none of Nb1–Nb2 at 6.23 Å) lies 1.1 meV per Nb higher. The list leaves out further states, from +3.4 up.", "It isn't a half-metal: the minority spin has a gap of 0.06 eV, but the Fermi level lies 0.13 eV above it."]}}